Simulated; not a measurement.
{"formula": "Cu15ZnAl4", "space_group": "P4/mmm", "property": "relaxed structure and formation energy", "method": {"name": "r²SCAN", "program": "dft", "known_error": "On alloys and other crystals with few anions or none in our tests, it missed measured formation enthalpies by 0.05 eV per atom and volumes by 1.5% on average. Its competing phases and elements may have used any of our builds. Put on one zero, their energies agreed within 0.13 meV per atom in nine of ten, but about one magnetic run in fifty ended in another state."}, "notes": ["A learned potential took the relaxation's first steps, and DFT finished it. No distortion of lower symmetry was looked for, except any that an order of spins or orbitals brings, so the crystal may be unstable against one.", "The hull is built from a list of measured and predicted phases of these elements, in the same method. Most of those were relaxed by a learned potential and then loosely by DFT, which in a few left the potential's cell as it was.", "In our tests the cohesive energies of 22 transition metals missed by 0.4 eV per atom on average, and a compound carries its elements' errors in proportion.", "The states at the Fermi level are averaged over about 0.1 eV.", "A label such as Cu1 counts that element's sites, in the structure's order.", "The formation energy is relative to fcc Cu, hcp Zn and fcc Al.", "Our list of phases has no other structure of this formula, so none was compared."], "structure": {"cell": {"a": 3.654, "c": 18.038}, "sites": [["Cu", "1a", 0, 0, 0], ["Cu", "2e", 0, 0.5, 0.5], ["Cu", "2g", 0, 0, 0.1993], ["Cu", "2g", 0, 0, 0.3997], ["Cu", "4i", 0, 0.5, 0.0996], ["Cu", "4i", 0, 0.5, 0.2995], ["Zn", "1c", 0.5, 0.5, 0], ["Al", "2h", 0.5, 0.5, 0.1992], ["Al", "2h", 0.5, 0.5, 0.3998]], "relaxed_in": "r²SCAN", "before_relaxation": {"source": "a calculated one from the Alexandria database", "space_group": "P4/mmm", "cell": {"a": 3.757, "c": 17.702}, "sites": [["Cu", "1a", 0, 0, 0], ["Cu", "2e", 0, 0.5, 0.5], ["Cu", "2g", 0, 0, 0.1993], ["Cu", "2g", 0, 0, 0.3998], ["Cu", "4i", 0, 0.5, 0.0998], ["Cu", "4i", 0, 0.5, 0.2996], ["Zn", "1c", 0.5, 0.5, 0], ["Al", "2h", 0.5, 0.5, 0.1989], ["Al", "2h", 0.5, 0.5, 0.4001]]}}, "values": {"formation_energy_eV_per_atom": -0.167, "energy_above_hull_meV_per_atom": 8, "cohesive_energy_eV_per_atom": 3.88, "band_gap_eV": 0.0, "states_at_fermi_level_per_eV_per_atom": 0.28, "unenhanced_sommerfeld_coefficient_mJ_per_K2_per_mol_of_atoms": 0.67, "density_g_per_cm3": 7.77, "volume_Å3_per_atom": 12.04, "magnetic_order": "none", "dimensions_of_bonding": 3, "is_polar": false, "nearest_neighbours_Å": {"Cu–Al": 2.56, "Cu–Cu": 2.56, "Cu–Zn": 2.56}, "neighbours": {"Cu1": "8 Cu at 2.56 Å and 4 Zn at 2.58 Å [cuboctahedron]", "Cu2, Cu3, Cu4 and Cu6": "4 Al at 2.57 to 2.58 Å and 8 Cu at 2.56 to 2.58 Å [cuboctahedron]", "Cu5": "8 Cu (4 at 2.56 and 4 at 2.58 Å), 2 Zn at 2.56 Å and 2 Al at 2.56 Å [cuboctahedron]", "Zn": "12 Cu (8 at 2.56 and 4 at 2.58 Å) [cuboctahedron]", "Al1 and Al2": "12 Cu at 2.56 to 2.58 Å [cuboctahedron]"}, "shortest_distances_of_other_pairs_Å": {"Zn–Al": 3.59, "Al–Al": 3.62, "Zn–Zn": 3.65}, "lowest_mixture_of_other_formulas": [{"formula": "Cu10Al3", "space_group": "P6_3/m", "share_of_atoms": 0.867, "formation_energy_eV_per_atom": -0.188, "structure_is_by_analogy": true}, {"formula": "Cu3Zn", "space_group": "Pm-3m", "share_of_atoms": 0.088, "formation_energy_eV_per_atom": -0.076, "structure_is_by_analogy": true}, {"formula": "Cu5Zn8", "space_group": "I-43m", "share_of_atoms": 0.046, "formation_energy_eV_per_atom": -0.126, "structure_is_from": "the Materials Project"}], "energy_above_that_mixture_meV_per_atom": 8}, "notes_on_the_results": {"notes": ["The relaxed crystal is itself among the listed phases, one from Alexandria.", "No lower state came from starting with parallel spins."]}, "run_times": {"relaxation_and_ground_state": ["The learned potential PET-MAD, first guess at the structure, which DFT may not use (20 atoms): 9 s on 4 vCPUs (AMD EPYC).", "r²SCAN single point, 4 runs (20 atoms): from 20 s (50 k-points, spin-polarised) to 71 s (128 k-points, spin-polarised, light settings) on 4 vCPUs (Intel Xeon), summing to 3.0 min.", "r²SCAN single point (20 atoms, 900 k-points): 16 s on 16 vCPUs (AMD EPYC).", "r²SCAN relaxation, 2 runs (20 atoms): 19 s (162 k-points, 10 steps) and 34 s (900 k-points, 7 steps) on 16 vCPUs (AMD EPYC).", "r²SCAN single point with band energies (20 atoms, 256 k-points, bands at 124 k-points): 32 s on 16 vCPUs (Intel Xeon).", "Together these used 40 vCPU-minutes."]}}